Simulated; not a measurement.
{"material": "Ni₃Ga₄", "family": "compounds of solder joints and wire bonds", "design": {"compound": "Ni3Ga4", "pad": "Ni", "solder": "Ga"}, "formula": "Ni3Ga4", "started_from": "a measured structure of the plain compound (Ellner et al., Journal of the Less-Common Metals 19, 294, 1969; Crystallography Open Database 1523546)", "space_group_of_that_start": "Ia-3d", "method": "r²SCAN, at 0 K, with the cell and atoms relaxed and without spin–orbit coupling", "check_against_measurements": {"summary": "For plain compounds the change of volume passed its check against diffraction, where differences between two missed by 1.6 percentage points (root mean square, 106 crystals), or 2.1 for those of Fe and Co (19). Differences in the heat missed calorimetry's by 11 kJ for each mole of atoms on 44 crystals, and by 9 on 8 of Fe and Co. Young's modulus was compared with measurements on 15, one of them calculated in another structure, while Fe₃Al, tried later, gave no value. The energy above rivals is unchecked.", "properties": {"change of volume": {"bar": "met", "least_change_taken_as_resolved": "2.2 percentage points"}, "heat of reaction": {"bar": "missed, with an error in a change of 11 kJ for each mole of atoms, against a bar of 8 and 27 for predicting no change", "least_change_taken_as_resolved": "11.1 kJ/mol of atoms"}, "Young's modulus": {"bar": "missed, with an error in a ratio of a factor of 1.33, against a bar of 1.22 and 1.58 for predicting no change", "least_change_taken_as_resolved": "34%"}}}, "warnings": "The compound is in the lowest of the ordered structures that were tried, which isn't always the one that is known, and it may form only when hot or under pressure. Most measured compounds of Cu, Ni, Fe and Co give out more heat than is calculated, so a positive heat needn't mean that one doesn't form. The rivals are the elements and a list of binary compounds, calculated in the same way, with no solid solutions or ternary compounds. Phonons aren't tested.", "volume_change_on_forming_from_the_solid_elements_percent": -15.85, "heat_of_formation_kJ_per_mole_of_atoms": -39.4, "energy_above_its_rivals_kJ_per_mole_of_atoms": 1.08, "rivals_lowest_mixture_by_shares_of_the_atoms": {"Ni13Ga9": 0.15, "Ni2Ga3": 0.85}, "largest_move_of_an_atom_on_relaxing_angstrom": 0.14, "largest_strain_of_the_cells_shape_percent": 0.0, "passes_the_test_of_stability": true, "test_of_stability": "On relaxing, no atom moves by over 0.6 Å and the cell's shape strains by at most 12%. The crystal also lies at most 5 kJ for each mole of atoms above its rivals, or, if the compound without additives already lies above its own rivals, at most 5 kJ more than that.", "volume_cubic_angstrom_per_atom": 13.021, "density_g_per_cm3": 8.289, "structure_before_relaxing": {"cell_angstrom": [[-5.7055, 5.7055, 5.7055], [5.7055, -5.7055, 5.7055], [5.7055, 5.7055, -5.7055]], "symbols": ["Ni", "Ni", "Ni", "Ni", "Ni", "Ni", "Ni", "Ni", "Ni", "Ni", "Ni", "Ni", "Ni", "Ni", "Ni", "Ni", "Ni", "Ni", "Ni", "Ni", "Ni", "Ni", "Ni", "Ni", "Ga", "Ga", "Ga", "Ga", "Ga", "Ga", "Ga", "Ga", "Ga", "Ga", "Ga", "Ga", "Ga", "Ga", "Ga", "Ga", "Ga", "Ga", "Ga", "Ga", "Ga", "Ga", "Ga", "Ga", "Ga", "Ga", "Ga", "Ga", "Ga", "Ga", "Ga", "Ga"], "fractional_positions": [[0.25, 0.0, 0.5], [0.75, 0.0, 0.5], [-0.0, 0.0, 0.75], [-0.0, 0.0, 0.25], [0.0, 0.75, 0.0], [-0.0, 0.25, -0.0], [0.75, 0.25, 0.75], [0.25, 0.75, 0.25], [0.25, 0.75, 0.75], [0.75, 0.25, 0.25], [0.5, 0.25, 0.0], [0.5, 0.75, 0.0], [0.5, 0.5, 0.75], [0.5, 0.5, 0.25], [0.75, 0.5, 0.5], [0.25, 0.5, 0.5], [0.75, 0.0, 0.0], [0.25, 0.0, 0.0], [0.75, 0.75, 0.25], [0.25, 0.25, 0.75], [-0.0, 0.5, 0.25], [-0.0, 0.5, 0.75], [0.5, 0.75, 0.5], [0.5, 0.25, 0.5], [-0.0, 0.0, 0.0], [-0.0, 0.5, 0.0], [0.5, 0.0, 0.5], [-0.0, 0.0, 0.5], [0.5, 0.5, 0.0], [0.5, 0.5, 0.5], [-0.0, 0.5, 0.5], [0.5, 0.0, 0.0], [0.25, 0.25, 0.0], [0.75, 0.75, 0.0], [0.25, 0.75, 0.0], [0.75, 0.25, 0.0], [0.75, 0.25, 0.5], [0.25, 0.75, 0.5], [0.25, 0.25, 0.5], [0.75, 0.75, 0.5], [-0.0, 0.25, 0.25], [0.0, 0.75, 0.75], [-0.0, 0.25, 0.75], [0.0, 0.75, 0.25], [0.5, 0.75, 0.25], [0.5, 0.25, 0.75], [0.5, 0.25, 0.25], [0.5, 0.75, 0.75], [0.25, 0.0, 0.25], [0.75, 0.0, 0.75], [0.75, 0.0, 0.25], [0.25, 0.0, 0.75], [0.25, 0.5, 0.75], [0.75, 0.5, 0.25], [0.25, 0.5, 0.25], [0.75, 0.5, 0.75]]}, "structure_after_relaxing": {"cell_angstrom": [[-5.6701, 5.6701, 5.6701], [5.6701, -5.6701, 5.6701], [5.6701, 5.6701, -5.6701]], "symbols": ["Ni", "Ni", "Ni", "Ni", "Ni", "Ni", "Ni", "Ni", "Ni", "Ni", "Ni", "Ni", "Ni", "Ni", "Ni", "Ni", "Ni", "Ni", "Ni", "Ni", "Ni", "Ni", "Ni", "Ni", "Ga", "Ga", "Ga", "Ga", "Ga", "Ga", "Ga", "Ga", "Ga", "Ga", "Ga", "Ga", "Ga", "Ga", "Ga", "Ga", "Ga", "Ga", "Ga", "Ga", "Ga", "Ga", "Ga", "Ga", "Ga", "Ga", "Ga", "Ga", "Ga", "Ga", "Ga", "Ga"], "fractional_positions": [[0.25, 0.00766, 0.49234], [0.75, -0.00766, 0.50766], [0.00766, 0.01532, 0.75766], [-0.00766, -0.01532, 0.24234], [0.01532, 0.75766, 0.00766], [-0.01532, 0.24234, -0.00766], [0.75766, 0.25, 0.74234], [0.24234, 0.75, 0.25766], [0.25, 0.74234, 0.75766], [0.75, 0.25766, 0.24234], [0.49234, 0.25, 0.00766], [0.50766, 0.75, -0.00766], [0.48468, 0.49234, 0.74234], [0.51532, 0.50766, 0.25766], [0.74234, 0.48468, 0.49234], [0.25766, 0.51532, 0.50766], [0.75766, 0.00766, 0.01532], [0.24234, -0.00766, -0.01532], [0.74234, 0.75766, 0.25], [0.25766, 0.24234, 0.75], [0.00766, 0.49234, 0.25], [-0.00766, 0.50766, 0.75], [0.49234, 0.74234, 0.48468], [0.50766, 0.25766, 0.51532], [-0.0, 0.0, 0.0], [-0.0, 0.5, 0.0], [0.5, 0.0, 0.5], [0.0, 0.0, 0.5], [0.5, 0.5, 0.0], [0.5, 0.5, 0.5], [-0.0, 0.5, 0.5], [0.5, 0.0, 0.0], [0.25, 0.26193, 0.01193], [0.75, 0.73807, -0.01193], [0.26193, 0.75, 0.01193], [0.73807, 0.25, -0.01193], [0.75, 0.23807, 0.48807], [0.25, 0.76193, 0.51193], [0.23807, 0.25, 0.48807], [0.76193, 0.75, 0.51193], [0.01193, 0.25, 0.26193], [-0.01193, 0.75, 0.73807], [0.01193, 0.26193, 0.75], [-0.01193, 0.73807, 0.25], [0.48807, 0.75, 0.23807], [0.51193, 0.25, 0.76193], [0.48807, 0.23807, 0.25], [0.51193, 0.76193, 0.75], [0.26193, 0.01193, 0.25], [0.73807, -0.01193, 0.75], [0.75, 0.01193, 0.26193], [0.25, -0.01193, 0.73807], [0.23807, 0.48807, 0.75], [0.76193, 0.51193, 0.25], [0.25, 0.48807, 0.23807], [0.75, 0.51193, 0.76193]]}, "hill_moduli_GPa": {"young": 203.5, "bulk": 154.2, "shear": 79.5}, "elastic_constants_in_the_relaxed_structures_axes_GPa": [[237.5, 112.6, 112.6, -0.0, 0.0, -0.0], [112.6, 237.5, 112.6, -0.0, 0.0, -0.0], [112.6, 112.6, 237.5, 0.0, 0.0, 0.0], [-0.0, -0.0, 0.0, 93.4, 0.0, 0.0], [0.0, 0.0, 0.0, 0.0, 93.4, 0.0], [-0.0, -0.0, 0.0, 0.0, 0.0, 93.4]], "elasticity": "Voigt order xx, yy, zz, yz, xz, xy, with engineering shears, from stresses under strains of about 1% with the atoms relaxed. The moduli are Hill's means for random grains.", "run_times": ["r²SCAN relaxation of the cell, 2 runs (56 atoms): 162 to 570 s each on 16 vCPUs (AMD EPYC, Intel Xeon).", "r²SCAN relaxation in a strained cell, 3 runs (56 atoms): 393 to 641 s each on 16 vCPUs (AMD EPYC, Intel Xeon).", "r²SCAN bands in the DFT code (56 atoms): 59 s on 16 vCPUs (AMD EPYC)."]}